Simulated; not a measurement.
{"formula": "Sc5HfZn6", "space_group": "Cmmm", "property": "Bader charges", "method": {"name": "r²SCAN, with Bader's analysis of the density", "program": "our DFT code", "known_error": "In our tests on over 100 crystals, our DFT code's and VASP's mean charges of an element differed by 0.01 e in the median, and by about 0.3 e at most, in perchlorates, where our DFT code's match a calculation with all the electrons."}, "notes": ["Sites are numbered by element in the order of the structure's list, and are given only where an element's atoms differ by 0.05 e or more.", "A Bader charge is not an oxidation state: in a salt it's usually smaller, and in an alloy it also counts how the atoms share the space.", "Our own script averages the atoms' charges, and gives any maximum of the density on a bond between two like atoms of a non-metal or metalloid to those atoms.", "Electrons between the atoms, as in an electride, count as an atom's unless the density has a maximum there.", "The values leave out spin–orbit coupling."], "caution": "The crystal's structure or ground state is in some doubt; see the notes after the results.", "values": {"mean_charges_e": {"Sc": 1.44, "Hf": 1.03, "Zn": -1.37}, "charges_of_unlike_sites_e": {"Zn1": -1.32, "Zn2": -1.4}, "mean_basin_volumes_Å3": {"Sc": 12.2, "Hf": 18.1, "Zn": 23.5}}, "structure": {"cell": {"a": 4.692, "b": 14.099, "c": 6.644}, "sites": [["Sc", "2a", 0, 0, 0], ["Sc", "4i", 0, 0.332, 0], ["Sc", "4j", 0, 0.3337, 0.5], ["Hf", "2d", 0, 0, 0.5], ["Zn", "4l", 0, 0.5, 0.2502], ["Zn", "8n", 0, 0.1659, 0.2515]], "relaxed_in": "r²SCAN", "starting_structure": "a calculated one from the Alexandria database"}, "ground_state": {"method": "r²SCAN", "program": "our DFT code", "energy_above_hull_meV_per_atom": 14, "magnetic_order": "ferromagnetic", "kind_of_order_is_decided_in_this_method": false}, "notes_on_the_results": {"notes": ["The remaining notes are on the crystal's structure and ground state.", "The magnetic order is undecided, since the lowest states are too close to rank with confidence. DFT often gives a metal weak moments that the real one lacks, so this one's may not be real."]}, "run_times": {"this_property": ["Our DFT code, r²SCAN single point with Bader charges (12 atoms, 480 k-points, spin-polarised): 62 s on 16 vCPUs (AMD EPYC)."]}}